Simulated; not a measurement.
{"formula": "Fe2Ti2O7", "space_group": "C2/m", "property": "band gap and magnetic moments under pressure", "method": {"name": "r²SCAN+U (U = 2.5 eV on Fe and 1.4 eV on Ti), from cells of slightly less and more volume with the shape and atoms relaxed, at 0 K", "program": "dft", "known_error": "In our tests of r²SCAN on nine mostly stiff crystals without moments, the gap's dE/d ln V was on average 1.0 eV from the measured one and its dE/dP 7 meV per GPa, though a soft crystal's error per GPa can be many times that, and those tests say nothing of a magnet's slopes."}, "notes": ["The remaining notes are on the crystal's structure and ground state.", "In our tests on oxides, the gap in r²SCAN with a U missed measured ones by 0.5 eV on average, and was about as often too wide as too narrow.", "r²SCAN+U can choose the wrong magnetic order, or give one to a crystal that really has none."], "values": {"gap_slope_with_pressure_meV_per_GPa": 7.8, "gap_slope_with_log_volume_eV": -1.18, "least_direct_gap_slope_with_log_volume_eV": -1.29, "log_moment_slope_with_log_volume": 0.06, "hydrostatic_bulk_modulus_GPa": 151}, "structure": {"cell": {"a": 6.25, "b": 8.59, "c": 5.131, "beta": 100.99}, "sites": [["Fe", "4g", 0, 0.3132, 0], ["Ti", "4i", 0.2545, 0, 0.3928], ["O", "2c", 0, 0, 0.5], ["O", "4i", 0.4364, 0, 0.7383], ["O", "8j", 0.2259, 0.1796, 0.1964]], "relaxed_in": "r²SCAN+U (U = 2.5 eV on Fe and 1.4 eV on Ti)", "starting_structure": "a calculated one from the Alexandria database"}, "ground_state": {"method": "r²SCAN+U", "program": "dft", "energy_above_hull_meV_per_atom": 91, "band_gap_eV": 2.66, "magnetic_order": "antiferromagnetic"}, "notes_on_the_results": {"notes": ["With 2% less and more volume (steps of 0.02 in ln V), and the shape and atoms relaxed, in the same magnetic order, the pressure changes by +3.10 and −2.94 GPa, which is a bulk modulus of 151 GPa. Each 1% of volume changes a by 0.17%, b by 0.50% and c by 0.35%, and the angles too.", "The r²SCAN+U gap changes by +22 meV when squeezed and by −25 meV when stretched, so dE/d ln V is −1.18 eV and dE/dP is 7.8 meV per GPa.", "The least direct gap changes by +24 meV when squeezed and by −28 meV when stretched, so its dE/d ln V is −1.29 eV and its dE/dP is 8.6 meV per GPa.", "The integral of the spin density's size, which is 0.83 μB per atom, changes by −0.13% when squeezed and by +0.12% when stretched, so d ln m/d ln V is 0.06."]}, "run_times": {"this_property": ["r²SCAN+U relaxation in a fixed cell, 7 runs (11 atoms, 288 k-points, spin-polarised): from 19 s (1 step) to 47 s (5 steps) on 16 vCPUs (AMD EPYC), summing to 4.1 min.", "r²SCAN+U single point with band energies, 3 runs (11 atoms, 288 k-points, bands at 70 k-points, spin-polarised): 16 to 21 s each on 16 vCPUs (AMD EPYC), summing to 56 s.", "Together these used 81 vCPU-minutes."]}}